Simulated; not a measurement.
{"formula": "Sc5NiIr4", "space_group": "P4/mmm", "property": "Bader charges", "method": {"name": "r²SCAN, with Bader's analysis of the density", "program": "our DFT code", "known_error": "In our tests on over 100 crystals, our DFT code's and VASP's mean charges of an element differed by 0.01 e in the median, and by about 0.3 e at most, in perchlorates, where our DFT code's match a calculation with all the electrons."}, "notes": ["Sites are numbered by element in the order of the structure's list, and are given only where an element's atoms differ by 0.05 e or more.", "A Bader charge is not an oxidation state: in a salt it's usually smaller, and in an alloy it also counts how the atoms share the space.", "Our own script averages the atoms' charges, and gives any maximum of the density on a bond between two like atoms of a non-metal or metalloid to those atoms.", "Electrons between the atoms, as in an electride, count as an atom's unless the density has a maximum there.", "The values leave out spin–orbit coupling."], "caution": "The crystal's structure or ground state is in some doubt; see the notes after the results.", "structure": {"cell": {"a": 3.17, "c": 16.325}, "sites": [["Sc", "1a", 0, 0, 0], ["Sc", "2g", 0, 0, 0.2014], ["Sc", "2g", 0, 0, 0.4027], ["Ni", "1d", 0.5, 0.5, 0.5], ["Ir", "2h", 0.5, 0.5, 0.1008], ["Ir", "2h", 0.5, 0.5, 0.3032]], "relaxed_in": "r²SCAN", "starting_structure": "a calculated one from the Alexandria database"}, "values": {"mean_charges_e": {"Sc": 1.61, "Ni": -1.31, "Ir": -1.68}, "charges_of_unlike_sites_e": {"Sc1": 1.63, "Sc2": 1.63, "Sc3": 1.57, "Ir1": -1.65, "Ir2": -1.71}, "mean_basin_volumes_Å3": {"Sc": 9.7, "Ni": 19.9, "Ir": 23.9}}, "ground_state": {"method": "r²SCAN", "program": "our DFT code", "energy_above_hull_meV_per_atom": 13, "magnetic_order": "antiferromagnetic"}, "notes_on_the_results": {"notes": ["The remaining notes are on the crystal's structure and ground state.", "DFT often gives a metal weak moments that the real one lacks, so this one's may not be real."]}, "run_times": {"this_property": ["Our DFT code, r²SCAN single point with Bader charges (20 atoms, 256 k-points, spin-polarised): 69 s on 16 vCPUs (AMD EPYC)."]}}